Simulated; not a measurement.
{"step": "Ru(acac)(CO)* → Ru(CO)* + acac*", "abbreviations": {"acac": "acetylacetonate, C5H7O2"}, "face": "Ru(10-15)", "about": "Part of a network of reactions for the thermal atomic layer deposition of Ru on itself. The slab was cut from the crystal at rev-vdW-DF2's lattice (a = 2.711, c = 4.276 Å), and is 7.2 Å thick, with its lowest 50% of atoms held. It has narrow (0001) terraces, between steps of both close-packed sorts. In rev-vdW-DF2's tests of this slab with Cl, CO and an adatom, a finer k-mesh than the energies' moved an energy of adsorption by up to 0.01 eV (0.6%), a wider cell (where the site was the same) by 0.01 eV (0.6%), and more held layers by 0.13 eV (7.0%), where the percentages are of those energies' mean size.", "method": "Plane-wave PAW DFT in our DFT code. rev-vdW-DF2 made the structures and vibrations, from starts that learned potentials proposed, and r²SCAN+rVV10, optB88-vdW and RPBE are single points on those structures. optB88-vdW is close kin to rev-vdW-DF2, so their agreement shows little, and RPBE has no dispersion, so it binds large fragments too weakly. A star marks what is adsorbed. Each fragment is alone in its cell on a clean face, where a film that grows is crowded and rough. Energies are electronic, with no zero-point energy unless they say so. The slab is Ru100, with its lowest 50 atoms held, in a cell of 1.69 nm² by 25 Å, with a dipole correction. Its k-mesh is 2×2 shifted for structures and 2×2 shifted for energies, which are extrapolated from a Gaussian smearing of 0.2 eV. Each energy had a search for lower electronic states. rev-vdW-DF2's also tested for a magnet, and the other methods have spin only where it found one. Wavenumbers are with the slab held still, so by the reduced mass the stretch of a bond to one of its atoms is too low, by up to about half where that atom is much the lighter. Reactants and products are each at their lowest found, and apart, from runs that aren't among those timed here. Atoms count as bonded within 1.22 times the sum of their covalent radii plus 0.1 Å, and hollows of different stacking aren't told apart.", "search": "The learned potential PET-MAD began 32 scans, and refined the lowest, which it also tried at 24 other places. Another learned potential climbed from 32 copies of the lowest tops. DFT tried 4 of the lowest paths, and a lower one may exist. Moves between sites and conformers are taken to be faster than the step. One calculator jumped between all these structures, which is the likely cause of any warning on its trajectory's energy.", "known_errors": ["Against 15 barriers of small molecules on Ru, Rh, Ir and NiAl, derived from measurements (three are those of functionals that match molecular beams, one of them RPBE), the mean absolute error was 0.41 eV (46% of the mean size) in rev-vdW-DF2, 0.50 (55%) in r²SCAN+rVV10, 0.35 (39%) in optB88-vdW and 0.16 (18%) in RPBE. On average rev-vdW-DF2 put the 7 from the gas 0.56 eV (77%) too low, the 5 splittings on the surface 0.29 eV (31%) too low and the 3 recombinations 0.28 eV (22%) too high. In rev-vdW-DF2, 29 differences between them of over 0.2 eV (0.87 on average) were 58% off, and 86% had the right sign. So rev-vdW-DF2 missed our pass mark (0.2 eV and 25%, with differences under 50% off and 85% right in sign). RPBE met it. Trends between faces are barely tested. No measured case had a halogen, a precursor or a large ligand, or was on Mo or a silicide.", "In all 26 whole reactions that were checked against tabulated enthalpies (of metal halides, carbonyls and RuO₄), all four methods put the way from the gaseous precursor to the film too far uphill, by a mean 1.6 to 1.9 eV a molecule (47% to 57% of the mean size). Their spread doesn't show this error, and how it's shared among the steps is unknown.", "A random 162 steps were searched again on PET-MAD alone, about three times as hard and from another seed. In rev-vdW-DF2 its top was over 0.1 eV lower (about 14% of a typical barrier) in 24, and that much higher in 11. Only 10 of the lower ones were converged saddles that lead to the products, and those were at most 0.5 eV lower.", "As a test of the program alone, VASP made r²SCAN+rVV10 single points on the same structures for 1099 steps of smaller fragments without spin. Its barriers differed from our DFT code's by a mean 0.004 eV (0.6% of their mean size), and by at most 0.03."], "outcome": "The top is a saddle that was converged on DFT's forces, with a negative curvature along its mode. DFT relaxations from its two sides gave the structures before and after it. Those could stop at 0.05 eV/Å, so either may be a shelf and no true minimum.", "top_above_the_reactants_eV": {"rev-vdW-DF2": 0.49, "r²SCAN+rVV10": 0.56, "optB88-vdW": 0.48, "RPBE": 0.42, "range": "0.14 eV, 29% of their mean size (0.08 eV without RPBE)"}, "reaction_energy_eV": {"rev-vdW-DF2": -0.15, "r²SCAN+rVV10": -0.15, "optB88-vdW": -0.14, "RPBE": -0.32, "range": "0.18 eV, 95% of their mean size (0.01 eV without RPBE)", "signs": "agree"}, "rates": {"about": "By transition-state theory, at kT/h over the highest in free energy of the top and the two sides, with no tunnelling, diffusion or count of equivalent paths. Where two fragments meet, a constant is per site, and is to be multiplied by both coverages. The adsorbate's atoms vibrate harmonically on a rigid slab, with imaginary modes and those under 50 cm⁻¹ raised to that, which understates the entropy of what is loosely bound.", "°C": [200, 300, 400], "forward": {"rev-vdW-DF2_zero_point_change_to_the_top_eV": -0.01, "rev-vdW-DF2_prefactor_over_the_top_at_300_°C_per_s": "2.7e+12", "log10_rate_constant_per_s": {"rev-vdW-DF2": [7.3, 8.2, 8.9], "r²SCAN+rVV10": [6.6, 7.6, 8.3], "optB88-vdW": [7.4, 8.3, 8.9], "RPBE": [8.1, 8.9, 9.4], "range": [1.5, 1.3, 1.1], "range_without_RPBE": [0.8, 0.7, 0.6]}}, "backward": {"rev-vdW-DF2_zero_point_change_to_the_top_eV": -0.01, "rev-vdW-DF2_prefactor_over_the_top_at_300_°C_per_s": "3.5e+12", "log10_rate_constant_per_s": {"rev-vdW-DF2": [5.9, 7.0, 7.9], "r²SCAN+rVV10": [5.1, 6.4, 7.3], "optB88-vdW": [6.0, 7.2, 8.0], "RPBE": [4.7, 6.1, 7.1], "range": [1.3, 1.1, 0.9], "range_without_RPBE": [0.9, 0.8, 0.7]}}}, "in_rev-vdW-DF2": {"apart": {"Ru(acac)(CO)*": "Ru to 5 Ru; C to 1 Ru (×2); O to 1 Ru (×2); C to 2 Ru", "Ru(CO)*": "Ru to 5 Ru; C to 2 Ru", "acac*": "O to 1 Ru (×2); C to 1 Ru (×2)"}, "along_the_path": {"before": {"eV_against_the_top_on_the_structures_mesh": -0.48, "parting_Ru1–O15_Å": 2.11, "bonded": "Ru to 5 Ru; C to 1 Ru (×2); O to 1 Ru (×2); C to 2 Ru"}, "top": {"eV_against_the_top_on_the_structures_mesh": 0.0, "parting_Ru1–O15_Å": 2.8, "bonded": "Ru to 5 Ru; O to 1 Ru (×2); C to 1 Ru (×2); C to 2 Ru"}, "after": {"eV_against_the_top_on_the_structures_mesh": -0.01, "parting_Ru1–O15_Å": 3.03, "bonded": "Ru to 5 Ru; O to 1 Ru; C to 1 Ru (×2); O to 2 Ru; C to 2 Ru"}}, "at_the_top": {"bonds_to_the_slab_Å": {"Ru1–Ru(s)": [2.49, 2.5, 2.62, 2.67, 2.68], "O7–Ru(s)": [2.04], "C8–Ru(s)": [2.25], "C10–Ru(s)": [2.2], "O15–Ru(s)": [2.12], "C16–Ru(s)": [2.22, 2.29]}, "own_bonds_Å": {"C2–C6": 1.5, "C6–O7": 1.29, "C6–C8": 1.43, "C8–C10": 1.44, "C10–C11": 1.51, "C10–O15": 1.38, "Ru1–C16": 2.0, "C16–O17": 1.19}, "bader_charge_e": -1.08, "bader_charges_e": {"Ru1": 0.22, "C2": 0.01, "C6": 0.75, "O7": -1.09, "C8": -0.14, "C10": 0.44, "C11": 0.02, "O15": -1.0, "C16": 0.59, "O17": -1.06}, "work_function_eV": {"clean": 4.87, "with_it": 4.71}, "d_band_centre_of_the_bonded_atoms_when_clean_eV": -1.42, "largest_move_of_a_slab_atom_Å": 0.13, "wavenumbers_cm-1": "60i 62 79 86 101 109 118 131 167 171 181 198 234 256 260 287 310 338 364 384 408 490 503 571 623 799 819 889 966 987 993 1001 1105 1203 1240 1338 1344 1363 1402 1406 1410 1428 1446 1726 2863 2913 2940 2981 3015 3046 3071", "structure_Å": "Ru1 0.00 0.00 0.55; C2 -5.98 -3.53 2.87; H3 -6.78 -3.70 2.13; H4 -5.58 -4.50 3.21; H5 -6.43 -3.01 3.73; C6 -4.92 -2.65 2.27; O7 -5.34 -1.52 1.81; C8 -3.56 -3.07 2.28; H9 -3.36 -3.98 2.83; C10 -2.39 -2.34 1.85; C11 -1.06 -2.69 2.49; H12 -0.98 -3.76 2.70; H13 -0.95 -2.12 3.43; H14 -0.22 -2.41 1.82; O15 -2.46 -1.03 1.42; C16 1.45 0.83 1.63; O17 1.88 1.03 2.73; Ru(s) -0.69 1.25 -1.50; Ru(s) 0.68 -1.28 -1.49; Ru(s) -2.05 -1.11 -0.66; Ru(s) 1.34 2.22 -0.09; Ru(s) 2.60 -0.12 -0.10; Ru(s) -4.49 -0.85 0.08; Ru(s) -3.19 -3.37 0.08"}}, "notes": ["Whatever has over nine atoms other than H is in a wider cell than the rest. Each energy is taken against its own cell's clean slab."], "run_times": ["a search for a fragment's poses with the learned potential PET-MAD (117 atoms): 1,190 s on 16 vCPUs (AMD EPYC).", "a search for a step's saddles with the learned potential PET-MAD (117 atoms): 2,708 s on 16 vCPUs (Intel Xeon).", "rev-vdW-DF2 search for a saddle and its ends in our DFT code, with the learned potential PET-MAD choosing the steps, 2 runs (117 atoms): 1,082 to 6,080 s each on 16 vCPUs (AMD EPYC).", "rev-vdW-DF2 relaxation of a slab in our DFT code (100 atoms): 60 s on 16 vCPUs (AMD EPYC).", "rev-vdW-DF2 single point on a slab in our DFT code, with a search for lower electronic states, 3 runs (100 to 117 atoms): 44 to 1,672 s each on 16 vCPUs (AMD EPYC, Intel Xeon).", "r²SCAN+rVV10 single point on a slab in our DFT code, with a search for lower electronic states, 2 runs (100 to 117 atoms): 226 to 278 s each on 16 vCPUs (AMD EPYC).", "optB88-vdW single point on a slab in our DFT code, with a search for lower electronic states, 2 runs (100 to 117 atoms): 54 to 106 s each on 16 vCPUs (AMD EPYC).", "RPBE single point on a slab in our DFT code, with a search for lower electronic states, 2 runs (100 to 117 atoms): 59 to 84 s each on 16 vCPUs (Intel Xeon).", "searches for saddles and their ends with a learned potential, and not DFT (117 atoms): 41 s on one shared H100.", "rev-vdW-DF2 force constants of an adsorbate by finite differences in our DFT code, 3 runs (117 atoms): 1,397 to 1,681 s each on 16 vCPUs (AMD EPYC)."]}